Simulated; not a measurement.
{"formula": "C8H8HoNO9", "space_group": "P-1", "property": "Bader charges", "method": {"name": "r²SCAN+rVV10, with Bader's analysis of the density", "program": "our DFT code", "known_error": "In our tests on ten compounds of lanthanides with 4f in the core, our DFT code's charge on the lanthanide was 0.03 to 0.08 e higher than VASP's, and no other element's differed by more."}, "notes": ["Sites are numbered by element in the order of the structure's list, and are given only where an element's atoms differ by 0.05 e or more.", "A Bader charge is not an oxidation state: in a salt it's usually smaller, and in an alloy it also counts how the atoms share the space.", "Our own script averages the atoms' charges, and gives any maximum of the density on a bond between two like atoms of a non-metal or metalloid to those atoms.", "The remaining notes are on the crystal's structure and ground state.", "Ho is calculated as trivalent, with its 4f electrons held in the core, so their moment and levels are left out. Its PAW file is pslibrary's, regenerated with an added f projector that was set by agreement with VASP.", "The gap in r²SCAN+rVV10 is usually too narrow, but the 4f levels that are left out, above all Pr's and Tb's, can really lie inside a wide gap, and make the real one narrower still."], "values": {"mean_charges_e": {"N": -1.38, "H": 0.43, "Ho": 2.31, "C": 0.88, "O": -1.27}, "charges_of_unlike_sites_e": {"H1": 0.16, "H2": 0.11, "H3": 0.55, "H4": 0.6, "H5": 0.62, "H6": 0.64, "H7": 0.15, "H8": 0.64, "C1": 1.75, "C2": 0.47, "C3": 0.51, "C4": 0.83, "C5": 0.02, "C6": -0.03, "C7": 1.75, "C8": 1.76, "O1": -1.26, "O2": -1.28, "O3": -1.28, "O4": -1.29, "O5": -1.28, "O6": -1.22, "O7": -1.26, "O8": -1.28, "O9": -1.3}, "mean_basin_volumes_Å3": {"N": 14.1, "H": 3.4, "Ho": 12.4, "C": 8.1, "O": 15.6}}, "structure": {"cell": {"a": 7.67, "b": 7.867, "c": 9.34, "alpha": 110.76, "beta": 96.71, "gamma": 94.25}, "sites": [["N", "2i", 0.0023, 0.2005, 0.379], ["H", "2i", -0.0186, 0.635, 0.3903], ["H", "2i", 0.0156, 0.9671, 0.8512], ["H", "2i", 0.1169, 0.2766, 0.3728], ["H", "2i", 0.2842, 0.0474, 0.0998], ["H", "2i", 0.333, 0.948, 0.2159], ["H", "2i", 0.3367, 0.6727, 0.8779], ["H", "2i", 0.4162, 0.069, 0.5953], ["H", "2i", 0.4687, 0.7988, 0.8262], ["Ho", "2i", 0.3582, 0.5273, 0.1927], ["C", "2i", 0.0461, 0.5418, 0.9487], ["C", "2i", 0.057, 0.7503, 0.4846], ["C", "2i", 0.0755, 0.9394, 0.7476], ["C", "2i", 0.212, 0.8447, 0.4672], ["C", "2i", 0.2272, 0.0408, 0.7392], ["C", "2i", 0.2964, 0.992, 0.6012], ["C", "2i", 0.3074, 0.2033, 0.8794], ["C", "2i", 0.4216, 0.427, 0.4875], ["O", "2i", 0.0446, 0.4551, 0.1697], ["O", "2i", 0.2082, 0.5999, 0.9941], ["O", "2i", 0.2442, 0.2274, 1.003], ["O", "2i", 0.2714, 0.7984, 0.3354], ["O", "2i", 0.2993, 0.4081, 0.3768], ["O", "2i", 0.3804, 0.0048, 0.149], ["O", "2i", 0.4248, 0.341, 0.5754], ["O", "2i", 0.4203, 0.6723, 0.8058], ["O", "2i", 0.4278, 0.3148, 0.8704]], "relaxed_in": "r²SCAN+rVV10", "starting_structure": "a measured one from the Crystallography Open Database"}, "ground_state": {"method": "r²SCAN+rVV10", "program": "our DFT code", "energy_above_hull_meV_per_atom": 131, "magnetic_order_without_4f_moments": "none"}, "run_times": {"this_property": ["Our DFT code, r²SCAN+rVV10 single point with Bader charges (54 atoms, 80 k-points): 53 s on 16 vCPUs (AMD EPYC)."]}}